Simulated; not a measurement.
{"formula": "Al17O21N3", "space_group": "P1", "property": "point defect", "of": {"defect": "interstitial N"}, "method": {"name": "HSE06 supercell at one k-point, with the atoms held where r²SCAN left them after a search in PBEsol, and corrected for its size", "program": "VASP 6.6.1, with our DFT code for the band gap and the permittivities, and pydefect 0.10.1 for the correction"}, "notes": ["Charges from +5 to −3 were calculated, in a supercell of 82 atoms whose images lie 9.6 Å apart. There, at one mean-value k-point, away from Γ, VASP relaxed 43 defect structures with PBEsol, and then, with r²SCAN, the best at each charge that the defect held. A relaxation stops, often at its first step in the second functional, once it is predicted to gain under 4 meV more in the first or 8 meV in the second, and that gain is counted. One that runs out of steps may have up to 50 meV left. The size correction (after Kumagai and Oba) uses a static permittivity of 8.9 to 9.5 by axis.", "Each charge's spin was chosen at a k-point that splits degenerate levels, and in PBEsol unless another came close there, so a higher one may be the true one. Only its likeliest places were calculated, so a lower one may have been missed. Only the nearest neighbours are listed, so longer bonds may be left out.", "The remaining notes are on the crystal's structure and ground state.", "The gap in r²SCAN is typically 20 to 30% too narrow, by our tests."], "caution": "Some of these results are doubtful; see the notes after them.", "values": {"host_band_gap_eV": 5.87, "stable_charges": [3, 2, 1, 0, -1, -3], "transition_levels": [{"charges": "+3/+2", "above_valence_band_eV": 0.37, "below_conduction_band_eV": 5.5}, {"charges": "+2/+1", "above_valence_band_eV": 1.69, "below_conduction_band_eV": 4.18}, {"charges": "+1/0", "above_valence_band_eV": 2.26, "below_conduction_band_eV": 3.61}, {"charges": "0/-1", "above_valence_band_eV": 3.29, "below_conduction_band_eV": 2.57}, {"charges": "-1/-3", "above_valence_band_eV": 3.82, "below_conduction_band_eV": 2.05}]}, "structure": {"cell": {"a": 5.656, "b": 7.923, "c": 9.643, "alpha": 66.24, "beta": 73, "gamma": 89.6}, "sites": [["Al", "1a", 0, 0, 0], ["Al", "1a", 0.0035, 0.9971, 0.5058], ["Al", "1a", 0.0824, 0.7012, 0.8335], ["Al", "1a", 0.1705, 0.1707, 0.6706], ["Al", "1a", 0.1809, 0.6571, 0.1637], ["Al", "1a", 0.2632, 0.6252, 0.5082], ["Al", "1a", 0.3358, 0.3366, 0.8489], ["Al", "1a", 0.3517, 0.3309, 0.3306], ["Al", "1a", 0.419, 0.0327, 0.1677], ["Al", "1a", 0.5026, 0.9963, 0.5072], ["Al", "1a", 0.5951, 0.9652, 0.8413], ["Al", "1a", 0.6521, 0.6619, 0.6833], ["Al", "1a", 0.6692, 0.6589, 0.1627], ["Al", "1a", 0.744, 0.3687, 0.505], ["Al", "1a", 0.8243, 0.3295, 0.8465], ["Al", "1a", 0.8287, 0.8228, 0.3447], ["Al", "1a", 0.9233, 0.294, 0.1779], ["O", "1a", 0.0096, 0.2475, 0.0021], ["O", "1a", 0.0145, 0.2391, 0.5029], ["O", "1a", 0.1456, 0.904, 0.1723], ["O", "1a", 0.1682, 0.4164, 0.1891], ["O", "1a", 0.1678, 0.4046, 0.6833], ["O", "1a", 0.1694, 0.9242, 0.6612], ["O", "1a", 0.3206, 0.089, 0.843], ["O", "1a", 0.3272, 0.0814, 0.3427], ["O", "1a", 0.338, 0.5754, 0.8327], ["O", "1a", 0.3429, 0.5828, 0.3256], ["O", "1a", 0.4944, 0.7577, 0.0202], ["O", "1a", 0.504, 0.2407, 0.9958], ["O", "1a", 0.6619, 0.4175, 0.6837], ["O", "1a", 0.6679, 0.4205, 0.1813], ["O", "1a", 0.6804, 0.9111, 0.6662], ["O", "1a", 0.6897, 0.9046, 0.1726], ["O", "1a", 0.8415, 0.0676, 0.3468], ["O", "1a", 0.8399, 0.5764, 0.8219], ["O", "1a", 0.8477, 0.5951, 0.326], ["O", "1a", 0.9982, 0.7589, 0.5003], ["O", "1a", 1.0001, 0.7455, 0.0138], ["N", "1a", 0.4823, 0.2355, 0.5063], ["N", "1a", 0.5239, 0.7585, 0.506], ["N", "1a", 0.8615, 0.0944, 0.8359]], "relaxed_in": "r²SCAN", "starting_structure": "a calculated one from the Materials Project"}, "ground_state": {"method": "r²SCAN", "program": "our DFT code", "energy_above_hull_meV_per_atom": 52, "magnetic_order": "none"}, "notes_on_the_results": {"notes": ["VASP then ran HSE06 on nine of the defect's structures and on the perfect cell, with the atoms held. Those are the states that were stable in r²SCAN or might become so, and the hybrid hasn't tested any other charge. The valence-band top is the perfect cell's highest level, moved by r²SCAN's step from its k-point to the true top, and the gap of 5.9 eV is HSE06's by our DFT code.", "As the Fermi level rises through the gap, the defect's charge goes from +3 to +2, then +1, then 0, then −1, then −3. (+3/+2) lies 0.37 eV above the valence-band top and 5.50 eV below the conduction-band bottom. (+2/+1) lies 1.69 eV above the valence-band top and 4.18 eV below the conduction-band bottom. (+1/0) lies 2.26 eV above the valence-band top and 3.61 eV below the conduction-band bottom. (0/−1) lies 3.29 eV above the valence-band top and 2.57 eV below the conduction-band bottom. (−1/−3) lies 3.82 eV above the valence-band top and 2.05 eV below the conduction-band bottom. It takes more than one electron at once (negative U), and there the charge −2 lies 0.62 eV higher.", "Counting from the valence-band top, the study from r²SCAN's energies, in the same gap, has (+3/+2) at 0.49 eV; (+2/+1) at 1.79 eV; (+1/0) at 2.27 eV; (0/−1) at 3.38 eV; (−1/−3) at 3.90 eV.", "At a charge of −3, it has 4 Al at 1.77 to 1.91 Å, and one O atom has moved 1.9 Å away from it. At a charge of −1, it has 1 N at 1.56 Å and 2 Al at 1.84 to 1.87 Å, and one N atom has moved 0.7 Å away from it. At a charge of 0, with one unpaired electron and 84% of the atoms' spin on two N, it has 1 N at 1.40 Å. At a charge of +1, it has 1 N at 1.27 Å, and one N atom has moved 0.7 Å away from it. At a charge of +2, with one unpaired electron and 83% of the atoms' spin on two N, it has 1 N at 1.18 Å, and one Al atom has moved 1.0 Å away from it.", "At a charge of +3, HSE06 leaves a force of 2.5 eV/Å, net of any in the perfect cell, on an atom, so that state might gain up to some tenths of an eV by relaxing.", "In the study in r²SCAN, the last hole at a charge of +3 is bound hardly more deeply, if at all, than one that traps itself in the perfect crystal, which gains 1.18 eV with its self-interaction avoided. So it may belong or pass to the host, and that charge may not be stable. HSE06 often makes so wide a gap too narrow, by a few tenths of an eV or, in the widest, by over 2 eV, so levels may lie further from one edge or both than is given, and one just inside the true gap may be missed."], "on_the_method": {"known_error": "This sort of defect wasn't checked systematically, but donors' levels deeper than 0.1 eV were 0.3 eV from measured ones on average, and anion vacancies' 0.5 eV."}}, "run_times": {"this_property": ["Our DFT code, r²SCAN single point (41 atoms, 36 k-points): 31 s on 4 vCPUs (Intel Xeon 6975P-C).", "Our DFT code, HSE06 single point with band energies (41 atoms, 16 k-points, bands at 2 k-points): 3.2 min on 16 vCPUs (AMD EPYC).", "Our DFT code, r²SCAN single point with band energies (41 atoms, 54 k-points, bands at 4 k-points): 38 s on 4 vCPUs (AMD EPYC 9R45).", "Our DFT code, r²SCAN DFPT Γ-point phonons, permittivity and Born charges with their ground state (41 atoms, 36 k-points, further k-points of its own for the field's response): 2.4 min on 16 vCPUs (AMD EPYC).", "pydefect, finite-size charge corrections, 65 runs: 2 to 3 s each on 4 vCPUs, summing to 2.3 min.", "Its runs, timed or not, include those on the perfect crystal, and the semilocal search for the defect's structures."]}}